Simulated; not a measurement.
{"formula": "Mg6GaGe2", "space_group": "Immm", "property": "relaxed structure and formation energy", "method": {"name": "r²SCAN", "program": "dft", "known_error": "On alloys and other crystals with few anions or none in our tests, it missed measured formation enthalpies by 0.05 eV per atom and volumes by 1.5% on average. Its competing phases and elements may have used any of our builds. Put on one zero, their energies agreed within 0.13 meV per atom in nine of ten, but about one magnetic run in fifty ended in another state."}, "notes": ["A learned potential took the relaxation's first steps, and DFT finished it. No distortion of lower symmetry was looked for, except any that an order of spins or orbitals brings, so the crystal may be unstable against one.", "The hull is built from a list of measured and predicted phases of these elements, in the same method. Most of those were relaxed by a learned potential and then loosely by DFT, which in a few left the potential's cell as it was.", "The states at the Fermi level are averaged over about 0.1 eV.", "A label such as Mg1 counts that element's sites, in the structure's order.", "The formation energy is relative to hcp Mg, α-Ga and diamond Ge.", "Our list of phases has no other structure of this formula, so none was compared."], "structure": {"cell": {"a": 4.481, "b": 6.429, "c": 13.632}, "sites": [["Mg", "4g", 0, 0.2531, 0], ["Mg", "8l", 0, 0.2515, 0.3341], ["Ga", "2b", 0, 0.5, 0.5], ["Ge", "4j", 0.5, 0, 0.3327]], "relaxed_in": "r²SCAN", "before_relaxation": {"source": "a calculated one, made by putting other elements into a structure from the Materials Project or the Crystallography Open Database and relaxing it with the learned potential PET-OMat", "space_group": "Immm", "cell": {"a": 4.542, "b": 6.463, "c": 13.699}, "sites": [["Mg", "4g", 0, 0.2525, 0], ["Mg", "8l", 0, 0.2508, 0.3336], ["Ga", "2b", 0, 0.5, 0.5], ["Ge", "4j", 0.5, 0, 0.3327]]}}, "values": {"formation_energy_eV_per_atom": -0.255, "energy_above_hull_meV_per_atom": 31, "cohesive_energy_eV_per_atom": 2.57, "band_gap_eV": 0.0, "states_at_fermi_level_per_eV_per_atom": 0.26, "unenhanced_sommerfeld_coefficient_mJ_per_K2_per_mol_of_atoms": 0.6, "density_g_per_cm3": 3.05, "volume_Å3_per_atom": 21.82, "magnetic_order": "none", "dimensions_of_bonding": 3, "is_polar": false, "nearest_neighbours_Å": {"Mg–Ge": 2.76, "Mg–Ga": 2.77}, "neighbours": {"Mg1": "2 Ga at 2.77 Å, 2 Ge at 2.78 Å and 6 Mg (1 at 3.17, 4 at 3.18 and 1 at 3.25 Å)", "Mg2": "3 Ge (2 at 2.76 and 1 at 2.78 Å), 1 Ga at 2.77 Å and 6 Mg at 3.18 to 3.23 Å", "Ga": "8 Mg at 2.77 Å [cube]", "Ge": "8 Mg (4 at 2.76 and 4 at 2.78 Å) [cube]"}, "lowest_mixture_of_other_formulas": [{"formula": "Mg2Ge", "space_group": "Fm-3m", "share_of_atoms": 0.667, "formation_energy_eV_per_atom": -0.351, "structure_is_from": "the Materials Project"}, {"formula": "Mg2Ga", "space_group": "P-62c", "share_of_atoms": 0.333, "formation_energy_eV_per_atom": -0.154, "structure_is_from": "the Materials Project"}], "energy_above_that_mixture_meV_per_atom": 31}, "notes_on_the_results": {"notes": ["No lower state came from starting with parallel or opposed spins."]}, "run_times": {"relaxation_and_ground_state": ["The learned potential PET-MAD, first guess at the structure, which DFT may not use (9 atoms): 14 s on 4 vCPUs (AMD EPYC).", "r²SCAN single point, 8 runs (9 atoms): from 9 s (48 k-points, spin-polarised) to 24 s (480 k-points) on 4 vCPUs (AMD EPYC), summing to 1.8 min.", "r²SCAN single point, 4 runs (18 atoms, spin-polarised, light settings): from 8 s (80 k-points) to 13 s (120 k-points) on 16 vCPUs (AMD EPYC), summing to 45 s.", "r²SCAN relaxation, 2 runs (9 atoms): 8 s (192 k-points, 5 steps) and 12 s (480 k-points, 4 steps) on 16 vCPUs (AMD EPYC).", "r²SCAN single point with band energies (9 atoms, 240 k-points, bands at 193 k-points): 8 s on 16 vCPUs (AMD EPYC).", "Together these used 27 vCPU-minutes."]}}